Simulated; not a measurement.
{"material": "Ga on F-terminated diamond(110)", "family": "contacts to diamond", "design": {"semiconductor": "diamond", "face": "(110)", "contact": "Ga", "termination": "F"}, "name": "Ga on F-terminated diamond(110)", "semiconductor": "diamond", "semiconductor_face": "(110)", "contact": "Ga", "contact_structure": "α-gallium", "contact_space_group": "Cmce", "spin": "none, so any magnetic order is left out", "terminating_element": "F", "segregated_element": null, "method": "Periodic cells of alternating semiconductor and contact, each with two interfaces and its own orientation of the contact, which takes the strain. The learned potential PET-MAD chose each cell's endings and arrangement. Our DFT code then relaxed all but the semiconductor's middle in r²SCAN (PAW, 480 eV). A barrier joins r²SCAN's Fermi level to the bulk's HSE06 band edges through the electrostatic potential in that middle, with spin–orbit coupling in the valence edge. It and the interface energy are means of the cell's two interfaces. The interface energy is against the bulk semiconductor and the strained contact, whose strain energy is the learned potential's, at the chemical potentials given, which are in the middle of any range that is left free, and against the pure element for any added atoms. That with no reservoir has each cell at the potentials that favour it least, of those that the two crystals allow. A relaxation has settled once its forces are under 0.12 eV/Å and the next step promises under 0.03 eV, or once they are under 0.35 eV/Å and two steps have gained under 0.03 eV.", "check_against_measurements": {"summary": "This method failed its comparison with measurements on such contacts. Against published hole barriers of 38 contacts on bare or terminated diamond, it was 0.62 eV off (root mean square), and 0.31 eV too high on average. The difference between two contacts or terminations was 0.66 eV off, which ties with the 0.67 eV of predicting none. Compounds and interface energies are unchecked. That comparison came before terminated faces were made to keep their order, and a rerun of most of those cases was no better. The calculated gap is 5.30 eV, against a measured 5.47 (as quoted by Baumann and Nemanich, Journal of Applied Physics 83, 2072, 1998). So these values are this method's, and aren't known to be a real contact's.", "properties": {}}, "notes": ["the interface energy includes the added atoms' binding, against their own gas or crystal, so it can be negative", "every interface is clean and at 0 K; the search lets the outer 3 to 4 Å of each crystal mix, which for a reactive metal can take up most or all of the contact, as that may be only 11 Å thick", "the search is short and can miss the lowest arrangement, and the barriers have no image lowering or band bending", "the k-mesh is shifted to leave out the zone's centre, so states at a band's very edge aren't sampled; a negative barrier means that the Fermi level lies in the band, and its size is rough", "VASP supplied the band edges' small steps from the k-mesh to the true extrema, and the spin–orbit shift", "each face has one terminating atom for each of its outer atoms, and the search favoured arrangements that keep that layer on it under the contact"], "caution": "Some of these results are doubtful; see the notes after them.", "electron_barrier_eV": 0.75, "hole_barrier_eV": 4.54, "hse06_band_gap_eV": 5.3, "interface_energy_J_per_m2": -3.9, "interface_energy_with_no_reservoir_J_per_m2": -3.9, "values_are": "means over the cells", "cells_without_a_result": 0, "barrier_standard_error_eV": 0.12, "barrier_standard_error_is": "from the 0.23 eV by which such a contact's cells usually scatter", "chemical_potentials_against_the_elements_eV": {"C": 0.0, "Ga": 0.0}, "cells": [{"contact_face": "(111)", "contact_strains_percent": [3.9, -1.1], "area_angstrom2": 53.8, "formula": "C168F24Ga36", "electron_barrier_eV": 0.79, "hole_barrier_eV": 4.51, "interface_energy_J_per_m2": -3.94, "k_mesh": [6, 2, 1], "largest_force_eV_per_angstrom": 0.295, "relaxation_settled": true, "thickest_mixed_layer_angstrom": 0.0, "contact_atoms": 36, "contact_atoms_over_3.6_angstrom_from_the_semiconductors": 36, "structure_from_the_learned_potential": {"lattice_angstrom": [[2.518, 3.561, 0.0], [-10.071, 7.121, 0.0], [0.113, 1.528, 34.989]], "species": ["Ga", "Ga", "Ga", "Ga", "Ga", "Ga", "Ga", "Ga", "Ga", "Ga", "F", "F", "F", "F", "F", "F", "F", "F", "F", "F", "F", "F", "C", "C", "C", "C", "C", "C", "C", "C", "C", "C", "C", "C", "C", "C", "C", "C", "C", "C", "C", "C", "C", "C", "C", "C", "C", "C", "C", "C", "C", "C", "C", "C", "C", "C", "C", "C", "C", "C", "C", "C", "C", "C", "C", "C", "C", "C", "C", "C", "C", "C", "C", "C", "C", "C", "C", "C", "C", "C", "C", "C", "C", "C", "C", "C", "C", "C", "C", "C", "C", "C", "C", "C", "C", "C", "C", "C", "C", "C", "C", "C", "C", "C", "C", "C", "C", "C", "C", "C", "C", "C", "C", "C", "C", "C", "C", "C", "C", "C", "C", "C", "C", "C", "C", "C", "C", "C", "C", "C", "C", "C", "C", "C", "C", "C", "C", "C", "C", "C", "C", "C", "C", "C", "C", "C", "C", "C", "C", "C", "C", "C", "C", "C", "C", "C", "C", "C", "C", "C", "C", "C", "C", "C", "C", "C", "C", "C", "C", "C", "C", "C", "C", "C", "C", "C", "C", "C", "C", "C", "C", "C", "C", "C", "C", "C", "C", "C", "C", "C", "F", "F", "F", "F", "F", "F", "F", "F", "F", "F", "F", "F", "Ga", "Ga", "Ga", "Ga", "Ga", "Ga", "Ga", "Ga", "Ga", "Ga", "Ga", "Ga", "Ga", "Ga", "Ga", "Ga", "Ga", "Ga", "Ga", "Ga", "Ga", "Ga", "Ga", "Ga", "Ga", "Ga"], "cartesian_positions_angstrom": [[-4.217, 3.322, -13.41], [-7.985, 8.682, -13.387], [0.307, 2.678, -11.742], [-6.031, 4.428, -11.798], [-7.608, 7.319, -11.084], [-1.315, 5.548, -11.077], [-3.56, 4.501, -10.878], [-7.32, 9.822, -10.793], [-1.458, 1.332, -10.727], [-5.25, 6.613, -10.746], [-1.27, 4.851, -8.108], [-6.291, 4.864, -8.118], [-8.802, 8.44, -8.12], [-2.52, 3.139, -8.11], [-6.299, 8.416, -8.109], [-2.529, 6.704, -8.115], [-5.033, 6.714, -8.115], [-0.01, 3.145, -8.11], [-7.542, 10.284, -8.111], [-1.262, 1.286, -8.111], [-7.553, 6.716, -8.103], [-3.778, 4.848, -8.101], [-0.005, 2.642, -6.852], [1.26, 1.82, -6.854], [-1.263, 5.363, -6.848], [-6.297, 8.932, -6.852], [-2.519, 6.206, -6.851], [-2.524, 2.635, -6.853], [-7.551, 9.772, -6.847], [-7.554, 6.201, -6.85], [-6.298, 5.364, -6.859], [-3.776, 5.371, -6.848], [-5.039, 6.199, -6.854], [-1.262, 1.81, -6.847], [-8.81, 8.007, -5.661], [-0.002, 3.574, -5.657], [-5.034, 3.575, -5.653], [-1.264, 4.434, -5.653], [0.0, 0.022, -5.652], [-6.296, 8.0, -5.658], [-3.776, 4.438, -5.654], [-7.553, 7.135, -5.659], [-5.04, 7.134, -5.659], [-2.522, 3.568, -5.658], [-3.778, 7.994, -5.66], [1.256, 4.438, -5.654], [1.257, 1.786, -4.4], [-6.292, 8.901, -4.404], [-7.555, 6.237, -4.399], [-1.26, 5.336, -4.401], [-7.55, 9.792, -4.404], [-0.006, 2.671, -4.401], [-3.776, 5.343, -4.399], [-5.038, 6.23, -4.4], [-1.262, 1.78, -4.399], [-2.513, 6.23, -4.401], [-2.52, 2.668, -4.4], [-6.298, 5.34, -4.402], [-7.553, 7.121, -3.147], [-6.294, 8.011, -3.147], [-2.518, 7.121, -3.147], [-3.777, 4.451, -3.147], [-5.036, 7.121, -3.147], [-3.777, 8.011, -3.147], [-2.518, 3.561, -3.147], [-1.259, 4.451, -3.147], [-7.553, 10.682, -3.147], [-8.812, 8.011, -3.147], [0.0, 3.561, -3.147], [-1.259, 0.89, -3.147], [-6.294, 8.902, -1.888], [-7.553, 6.231, -1.888], [-3.777, 5.341, -1.888], [-2.518, 6.231, -1.888], [-6.294, 5.341, -1.888], [-5.036, 6.231, -1.888], [-1.259, 5.341, -1.888], [-2.518, 2.67, -1.888], [-8.812, 8.902, -1.888], [-7.553, 9.792, -1.888], [-1.259, 1.78, -1.888], [0.0, 2.67, -1.888], [-7.553, 7.121, -0.629], [-6.294, 8.011, -0.629], [-2.518, 7.121, -0.629], [-3.777, 4.451, -0.629], [-5.036, 7.121, -0.629], [-3.777, 8.011, -0.629], [-2.518, 3.561, -0.629], [-1.259, 4.451, -0.629], [-7.553, 10.682, -0.629], [-8.812, 8.011, -0.629], [0.0, 3.561, -0.629], [1.259, 4.451, -0.629], [-6.294, 8.902, 0.629], [-7.553, 6.231, 0.629], [-3.777, 5.341, 0.629], [-2.518, 6.231, 0.629], [-6.294, 5.341, 0.629], [-5.036, 6.231, 0.629], [-1.259, 5.341, 0.629], [-2.518, 2.67, 0.629], [-8.812, 8.902, 0.629], [-7.553, 9.792, 0.629], [-1.259, 1.78, 0.629], [0.0, 2.67, 0.629], [-7.553, 7.121, 1.888], [-6.294, 8.011, 1.888], [-2.518, 7.121, 1.888], [-3.777, 4.451, 1.888], [-5.036, 7.121, 1.888], [-3.777, 8.011, 1.888], [-2.518, 3.561, 1.888], [-1.259, 4.451, 1.888], [-7.553, 10.682, 1.888], [-8.812, 8.011, 1.888], [0.0, 3.561, 1.888], [1.259, 4.451, 1.888], [-6.294, 8.902, 3.147], [-7.553, 6.231, 3.147], [-3.777, 5.341, 3.147], [-2.518, 6.231, 3.147], [-6.294, 5.341, 3.147], [-5.036, 6.231, 3.147], [-1.259, 5.341, 3.147], [-2.518, 2.67, 3.147], [-8.812, 8.902, 3.147], [-7.553, 9.792, 3.147], [-1.259, 1.78, 3.147], [0.0, 2.67, 3.147], [-3.772, 8.015, 4.4], [-5.034, 3.56, 4.402], [-3.774, 4.451, 4.401], [-7.547, 7.118, 4.404], [-0.003, 0.001, 4.404], [1.255, 4.456, 4.4], [-0.001, 3.559, 4.402], [-1.257, 4.452, 4.399], [-8.81, 8.012, 4.404], [-5.03, 7.121, 4.401], [-6.288, 8.013, 4.403], [-2.516, 3.558, 4.404], [-6.29, 5.342, 5.66], [-1.255, 1.783, 5.659], [-7.55, 9.788, 5.659], [-7.548, 6.23, 5.665], [-2.515, 6.231, 5.66], [-3.775, 5.339, 5.655], [0.004, 2.674, 5.66], [-5.032, 6.233, 5.657], [-6.289, 8.906, 5.658], [1.26, 1.78, 5.664], [-1.259, 5.34, 5.658], [-2.518, 2.667, 5.661], [1.26, 4.453, 6.914], [-6.297, 8.012, 6.913], [-3.778, 8.012, 6.913], [-7.556, 7.124, 6.92], [2.519, 3.563, 6.913], [-3.775, 4.45, 6.915], [-5.035, 7.126, 6.909], [0.001, 3.569, 6.914], [-2.519, 3.564, 6.913], [-8.811, 8.011, 6.918], [-2.522, 7.125, 6.914], [-1.262, 4.45, 6.916], [-6.298, 5.356, 8.166], [-7.553, 6.215, 8.175], [-7.558, 9.779, 8.174], [-1.262, 1.801, 8.172], [-6.298, 8.919, 8.173], [-5.042, 6.222, 8.171], [-3.782, 5.362, 8.173], [-2.526, 2.66, 8.174], [-2.522, 6.22, 8.167], [-0.0, 2.66, 8.171], [1.257, 1.795, 8.176], [-1.266, 5.357, 8.175], [-3.777, 7.98, 9.359], [-5.04, 7.152, 9.369], [1.255, 4.423, 9.367], [-6.294, 7.984, 9.371], [-0.006, 0.024, 9.377], [-2.528, 3.59, 9.376], [-3.782, 4.429, 9.368], [-5.036, 3.587, 9.366], [-0.004, 3.594, 9.369], [-7.552, 7.149, 9.377], [-1.266, 4.423, 9.378], [-8.817, 7.983, 9.375], [-6.309, 4.932, 10.616], [-5.046, 6.631, 10.625], [-6.287, 8.505, 10.618], [-1.253, 1.371, 10.623], [-3.778, 4.933, 10.62], [-2.543, 3.065, 10.624], [-7.56, 10.192, 10.634], [-2.522, 6.636, 10.622], [0.004, 3.083, 10.623], [-7.542, 6.652, 10.646], [-1.271, 4.912, 10.643], [-8.824, 8.496, 10.635], [-5.0, 7.055, 13.262], [-1.073, 1.889, 13.338], [-5.266, 4.546, 13.485], [1.193, 2.961, 13.596], [-7.116, 8.279, 13.913], [-3.215, 3.126, 13.888], [-2.373, 5.072, 15.317], [-8.831, 6.794, 15.295], [-3.762, 7.239, 15.884], [0.105, 2.023, 15.935], [-6.204, 6.313, 15.666], [0.174, 4.698, 15.699], [-1.886, 3.323, 17.384], [-5.719, 8.651, 17.298], [-3.301, 5.556, 17.884], [-9.578, 7.385, 17.89], [-5.644, 4.747, 18.326], [0.688, 3.014, 18.392], [-7.016, 7.085, 18.831], [-0.708, 5.326, 18.883], [-2.724, 6.458, 20.306], [-8.996, 8.246, 20.324], [-6.738, 5.229, 20.755], [-0.435, 3.457, 20.819], [-6.492, 7.916, 21.417], [-2.712, 2.573, 21.446]]}, "structure_relaxed_in_r2scan": {"lattice_angstrom": [[2.518, 3.561, 0.0], [-10.071, 7.121, 0.0], [0.07, 1.494, 36.31]], "species": ["Ga", "Ga", "Ga", "Ga", "Ga", "Ga", "Ga", "Ga", "Ga", "Ga", "F", "F", "F", "F", "F", "F", "F", "F", "F", "F", "F", "F", "C", "C", "C", "C", "C", "C", "C", "C", "C", "C", "C", "C", "C", "C", "C", "C", "C", "C", "C", "C", "C", "C", "C", "C", "C", "C", "C", "C", "C", "C", "C", "C", "C", "C", "C", "C", "C", "C", "C", "C", "C", "C", "C", "C", "C", "C", "C", "C", "C", "C", "C", "C", "C", "C", "C", "C", "C", "C", "C", "C", "C", "C", "C", "C", "C", "C", "C", "C", "C", "C", "C", "C", "C", "C", "C", "C", "C", "C", "C", "C", "C", "C", "C", "C", "C", "C", "C", "C", "C", "C", "C", "C", "C", "C", "C", "C", "C", "C", "C", "C", "C", "C", "C", "C", "C", "C", "C", "C", "C", "C", "C", "C", "C", "C", "C", "C", "C", "C", "C", "C", "C", "C", "C", "C", "C", "C", "C", "C", "C", "C", "C", "C", "C", "C", "C", "C", "C", "C", "C", "C", "C", "C", "C", "C", "C", "C", "C", "C", "C", "C", "C", "C", "C", "C", "C", "C", "C", "C", "C", "C", "C", "C", "C", "C", "C", "C", "C", "C", "F", "F", "F", "F", "F", "F", "F", "F", "F", "F", "F", "F", "Ga", "Ga", "Ga", "Ga", "Ga", "Ga", "Ga", "Ga", "Ga", "Ga", "Ga", "Ga", "Ga", "Ga", "Ga", "Ga", "Ga", "Ga", "Ga", "Ga", "Ga", "Ga", "Ga", "Ga", "Ga", "Ga"], "cartesian_positions_angstrom": [[-4.105, 3.346, -14.026], [-7.85, 8.699, -13.979], [0.278, 2.658, -12.489], [-6.056, 4.416, -12.55], [-7.597, 7.327, -11.54], [-1.301, 5.517, -11.614], [-3.543, 4.47, -11.585], [-7.309, 9.823, -11.516], [-1.44, 1.255, -11.475], [-5.24, 6.558, -11.511], [-1.254, 4.86, -8.109], [-6.299, 4.862, -8.106], [-8.806, 8.424, -8.104], [-2.52, 3.141, -8.108], [-6.296, 8.426, -8.105], [-2.513, 6.708, -8.104], [-5.037, 6.709, -8.099], [-0.006, 3.151, -8.108], [-7.558, 10.281, -8.103], [-1.248, 1.299, -8.108], [-7.557, 6.716, -8.103], [-3.771, 4.863, -8.102], [-0.002, 2.644, -6.865], [1.262, 1.813, -6.863], [-1.257, 5.362, -6.866], [-6.296, 8.931, -6.863], [-2.513, 6.204, -6.862], [-2.518, 2.639, -6.865], [-7.551, 9.771, -6.862], [-7.554, 6.205, -6.862], [-6.297, 5.365, -6.862], [-3.774, 5.371, -6.862], [-5.037, 6.201, -6.859], [-1.258, 1.804, -6.865], [-8.81, 8.002, -5.666], [0.0, 3.572, -5.666], [-5.033, 3.573, -5.662], [-1.261, 4.434, -5.666], [0.001, 0.018, -5.662], [-6.294, 8.0, -5.664], [-3.774, 4.438, -5.663], [-7.553, 7.134, -5.664], [-5.036, 7.136, -5.662], [-2.519, 3.569, -5.665], [-3.776, 7.999, -5.661], [1.258, 4.439, -5.661], [1.263, 1.782, -4.405], [-6.295, 8.901, -4.406], [-7.555, 6.231, -4.406], [-1.259, 5.338, -4.408], [-7.55, 9.794, -4.406], [0.001, 2.671, -4.407], [-3.777, 5.342, -4.405], [-5.034, 6.23, -4.405], [-1.26, 1.784, -4.403], [-2.516, 6.229, -4.405], [-2.521, 2.669, -4.405], [-6.294, 5.343, -4.405], [-7.553, 7.121, -3.147], [-6.294, 8.011, -3.147], [-2.518, 7.121, -3.147], [-3.777, 4.451, -3.147], [-5.036, 7.121, -3.147], [-3.777, 8.011, -3.147], [-2.518, 3.561, -3.147], [-1.259, 4.451, -3.147], [-7.553, 10.682, -3.147], [-8.812, 8.011, -3.147], [0.0, 3.561, -3.147], [-1.259, 0.89, -3.147], [-6.294, 8.902, -1.888], [-7.553, 6.231, -1.888], [-3.777, 5.341, -1.888], [-2.518, 6.231, -1.888], [-6.294, 5.341, -1.888], [-5.036, 6.231, -1.888], [-1.259, 5.341, -1.888], [-2.518, 2.67, -1.888], [-8.812, 8.902, -1.888], [-7.553, 9.792, -1.888], [-1.259, 1.78, -1.888], [0.0, 2.67, -1.888], [-7.553, 7.121, -0.629], [-6.294, 8.011, -0.629], [-2.518, 7.121, -0.629], [-3.777, 4.451, -0.629], [-5.036, 7.121, -0.629], [-3.777, 8.011, -0.629], [-2.518, 3.561, -0.629], [-1.259, 4.451, -0.629], [-7.553, 10.682, -0.629], [-8.812, 8.011, -0.629], [0.0, 3.561, -0.629], [1.259, 4.451, -0.629], [-6.294, 8.902, 0.629], [-7.553, 6.231, 0.629], [-3.777, 5.341, 0.629], [-2.518, 6.231, 0.629], [-6.294, 5.341, 0.629], [-5.036, 6.231, 0.629], [-1.259, 5.341, 0.629], [-2.518, 2.67, 0.629], [-8.812, 8.902, 0.629], [-7.553, 9.792, 0.629], [-1.259, 1.78, 0.629], [0.0, 2.67, 0.629], [-7.553, 7.121, 1.888], [-6.294, 8.011, 1.888], [-2.518, 7.121, 1.888], [-3.777, 4.451, 1.888], [-5.036, 7.121, 1.888], [-3.777, 8.011, 1.888], [-2.518, 3.561, 1.888], [-1.259, 4.451, 1.888], [-7.553, 10.682, 1.888], [-8.812, 8.011, 1.888], [0.0, 3.561, 1.888], [1.259, 4.451, 1.888], [-6.294, 8.902, 3.147], [-7.553, 6.231, 3.147], [-3.777, 5.341, 3.147], [-2.518, 6.231, 3.147], [-6.294, 5.341, 3.147], [-5.036, 6.231, 3.147], [-1.259, 5.341, 3.147], [-2.518, 2.67, 3.147], [-8.812, 8.902, 3.147], [-7.553, 9.792, 3.147], [-1.259, 1.78, 3.147], [0.0, 2.67, 3.147], [-3.776, 8.01, 4.406], [-5.034, 3.56, 4.408], [-3.775, 4.451, 4.406], [-7.552, 7.122, 4.406], [0.0, -0.001, 4.407], [1.261, 4.452, 4.406], [0.002, 3.561, 4.406], [-1.259, 4.45, 4.406], [-8.812, 8.011, 4.406], [-5.035, 7.12, 4.406], [-6.292, 8.011, 4.405], [-2.517, 3.559, 4.407], [-6.292, 5.342, 5.665], [-1.256, 1.78, 5.665], [-7.553, 9.792, 5.666], [-7.553, 6.23, 5.664], [-2.516, 6.23, 5.667], [-3.775, 5.34, 5.666], [0.001, 2.672, 5.665], [-5.033, 6.231, 5.665], [-6.295, 8.902, 5.663], [1.26, 1.781, 5.665], [-1.256, 5.34, 5.665], [-2.515, 2.67, 5.666], [1.261, 4.451, 6.923], [-6.295, 8.012, 6.921], [-3.777, 8.01, 6.922], [-7.554, 7.123, 6.921], [2.518, 3.563, 6.923], [-3.775, 4.45, 6.925], [-5.036, 7.124, 6.922], [0.001, 3.564, 6.921], [-2.517, 3.562, 6.924], [-8.812, 8.012, 6.924], [-2.516, 7.123, 6.924], [-1.259, 4.451, 6.925], [-6.292, 5.356, 8.178], [-7.554, 6.217, 8.177], [-7.554, 9.781, 8.179], [-1.259, 1.794, 8.179], [-6.296, 8.915, 8.179], [-5.034, 6.221, 8.178], [-3.777, 5.354, 8.182], [-2.516, 2.659, 8.181], [-2.517, 6.218, 8.18], [-0.001, 2.658, 8.175], [1.259, 1.796, 8.181], [-1.257, 5.355, 8.182], [-3.776, 7.983, 9.375], [-5.035, 7.151, 9.376], [1.257, 4.422, 9.375], [-6.296, 7.983, 9.377], [-0.001, 0.03, 9.377], [-2.515, 3.585, 9.381], [-3.774, 4.419, 9.378], [-5.035, 3.588, 9.377], [-0.0, 3.586, 9.374], [-7.555, 7.149, 9.374], [-1.258, 4.422, 9.38], [-8.813, 7.986, 9.381], [-6.297, 4.923, 10.621], [-5.032, 6.642, 10.618], [-6.302, 8.485, 10.622], [-1.259, 1.359, 10.621], [-3.779, 4.914, 10.624], [-2.509, 3.069, 10.62], [-7.548, 10.201, 10.617], [-2.516, 6.637, 10.617], [0.003, 3.072, 10.613], [-7.551, 6.642, 10.614], [-1.259, 4.923, 10.626], [-8.826, 8.493, 10.624], [-5.153, 7.138, 13.843], [-1.246, 1.958, 13.848], [-5.414, 4.618, 13.991], [1.014, 3.011, 14.042], [-7.232, 8.442, 14.575], [-3.393, 3.194, 14.502], [-2.383, 5.016, 15.927], [-8.783, 6.807, 15.931], [-3.704, 7.239, 16.427], [0.127, 2.043, 16.453], [-6.188, 6.36, 16.271], [0.175, 4.741, 16.25], [-1.877, 3.3, 17.954], [-5.725, 8.643, 17.874], [-3.249, 5.539, 18.498], [-9.546, 7.398, 18.516], [-5.593, 4.716, 18.852], [0.718, 2.987, 18.918], [-6.981, 7.063, 19.438], [-0.662, 5.302, 19.482], [-2.662, 6.43, 20.945], [-8.946, 8.242, 20.981], [-6.642, 5.166, 21.304], [-0.342, 3.41, 21.388], [-6.416, 7.904, 21.98], [-2.644, 2.571, 22.003]]}}, {"contact_face": "(111)", "contact_strains_percent": [3.9, -1.1], "area_angstrom2": 53.8, "formula": "C156F24Ga36", "electron_barrier_eV": 0.79, "hole_barrier_eV": 4.51, "interface_energy_J_per_m2": -3.95, "k_mesh": [6, 2, 1], "largest_force_eV_per_angstrom": 0.311, "relaxation_settled": false, "thickest_mixed_layer_angstrom": 0.0, "contact_atoms": 36, "contact_atoms_over_3.6_angstrom_from_the_semiconductors": 36, "structure_from_the_learned_potential": {"lattice_angstrom": [[-2.518, 3.561, 0.0], [-10.071, -7.121, 0.0], [2.718, 2.347, 33.693]], "species": ["Ga", "Ga", "Ga", "Ga", "Ga", "Ga", "Ga", "Ga", "Ga", "Ga", "F", "F", "F", "F", "F", "F", "F", "F", "F", "F", "F", "F", "C", "C", "C", "C", "C", "C", "C", "C", "C", "C", "C", "C", "C", "C", "C", "C", "C", "C", "C", "C", "C", "C", "C", "C", "C", "C", "C", "C", "C", "C", "C", "C", "C", "C", "C", "C", "C", "C", "C", "C", "C", "C", "C", "C", "C", "C", "C", "C", "C", "C", "C", "C", "C", "C", "C", "C", "C", "C", "C", "C", "C", "C", "C", "C", "C", "C", "C", "C", "C", "C", "C", "C", "C", "C", "C", "C", "C", "C", "C", "C", "C", "C", "C", "C", "C", "C", "C", "C", "C", "C", "C", "C", "C", "C", "C", "C", "C", "C", "C", "C", "C", "C", "C", "C", "C", "C", "C", "C", "C", "C", "C", "C", "C", "C", "C", "C", "C", "C", "C", "C", "C", "C", "C", "C", "C", "C", "C", "C", "C", "C", "C", "C", "C", "C", "C", "C", "C", "C", "C", "C", "C", "C", "C", "C", "C", "C", "C", "C", "C", "C", "C", "C", "C", "C", "C", "C", "F", "F", "F", "F", "F", "F", "F", "F", "F", "F", "F", "F", "Ga", "Ga", "Ga", "Ga", "Ga", "Ga", "Ga", "Ga", "Ga", "Ga", "Ga", "Ga", "Ga", "Ga", "Ga", "Ga", "Ga", "Ga", "Ga", "Ga", "Ga", "Ga", "Ga", "Ga", "Ga", "Ga"], "cartesian_positions_angstrom": [[-7.979, -2.73, -14.405], [-1.531, -1.067, -14.396], [-6.615, -0.419, -14.006], [-10.437, -5.862, -14.011], [-5.803, -2.534, -12.657], [-1.942, 2.709, -12.591], [-3.496, -1.502, -12.336], [-9.948, -3.01, -12.174], [-7.681, -4.09, -11.995], [-3.746, 0.998, -11.972], [-6.321, -2.185, -9.369], [-7.555, -0.47, -9.379], [-8.797, -2.204, -9.374], [-1.24, 1.334, -9.393], [-3.772, -2.19, -9.377], [-5.05, -0.488, -9.371], [-3.781, 1.376, -9.381], [-2.491, 3.052, -9.368], [-10.055, -4.073, -9.36], [-2.521, -0.489, -9.374], [-8.794, -5.778, -9.369], [-7.554, -4.069, -9.359], [-1.256, 0.846, -8.128], [-6.294, 0.868, -8.12], [-10.067, -3.546, -8.108], [-3.777, 0.86, -8.12], [-10.067, -7.11, -8.116], [-5.036, -3.526, -8.122], [-11.33, -2.712, -8.111], [-2.524, 0.023, -8.121], [-6.298, -2.693, -8.12], [-5.041, 0.029, -8.122], [-8.81, -2.705, -8.112], [-7.551, -3.541, -8.103], [-3.778, -1.765, -6.919], [-10.069, -4.477, -6.906], [-3.777, 1.791, -6.92], [-2.515, -0.905, -6.924], [-2.513, 2.646, -6.918], [-7.556, -0.901, -6.923], [-5.037, -0.9, -6.918], [-11.329, -5.342, -6.924], [-6.294, -1.764, -6.912], [-8.806, -5.34, -6.913], [-8.809, -1.774, -6.911], [-7.552, -4.474, -6.905], [-6.292, 0.884, -5.658], [-2.524, -0.007, -5.661], [-10.065, -3.562, -5.654], [-11.328, -2.682, -5.65], [-5.026, -0.003, -5.658], [-3.778, 0.896, -5.66], [-5.035, -3.567, -5.658], [-8.802, -2.678, -5.657], [-7.545, -3.565, -5.653], [-1.258, 0.886, -5.656], [-10.069, -7.127, -5.66], [-6.291, -2.671, -5.662], [-10.068, -4.449, -4.399], [-3.78, -1.787, -4.402], [-3.781, 1.777, -4.402], [-8.812, -5.341, -4.402], [-5.033, -0.892, -4.398], [-7.549, -4.454, -4.402], [-2.518, -0.892, -4.399], [-8.812, -1.79, -4.4], [-2.52, 2.667, -4.401], [-7.553, -0.896, -4.4], [-6.288, -1.783, -4.407], [-1.253, 1.781, -4.4], [-2.518, 0.0, -3.147], [-3.777, -2.67, -3.147], [0.0, 0.0, -3.147], [-3.777, 0.89, -3.147], [-10.071, -3.561, -3.147], [-1.259, 0.89, -3.147], [-7.553, -3.561, -3.147], [-8.812, -6.231, -3.147], [-5.036, -3.561, -3.147], [-8.812, -2.67, -3.147], [-5.036, 0.0, -3.147], [-6.294, -2.67, -3.147], [-1.259, 1.78, -1.888], [-2.518, -0.89, -1.888], [-8.812, -5.341, -1.888], [-2.518, 2.67, -1.888], [-8.812, -1.78, -1.888], [-10.071, -4.451, -1.888], [-6.294, -1.78, -1.888], [-7.553, -4.451, -1.888], [-3.777, -1.78, -1.888], [-7.553, -0.89, -1.888], [-3.777, 1.78, -1.888], [-5.036, -0.89, -1.888], [-10.071, -3.561, -0.629], [-1.259, 0.89, -0.629], [-7.553, -3.561, -0.629], [-8.812, -6.231, -0.629], [-5.036, -3.561, -0.629], [-8.812, -2.67, -0.629], [-5.036, 0.0, -0.629], [-6.294, -2.67, -0.629], [-2.518, 0.0, -0.629], [-3.777, -2.67, -0.629], [0.0, 0.0, -0.629], [-3.777, 0.89, -0.629], [-8.812, -1.78, 0.629], [-10.071, -4.451, 0.629], [-6.294, -1.78, 0.629], [-7.553, -4.451, 0.629], [-3.777, -1.78, 0.629], [-7.553, -0.89, 0.629], [-3.777, 1.78, 0.629], [-5.036, -0.89, 0.629], [-11.33, -5.341, 0.629], [-2.518, -0.89, 0.629], [-8.812, -5.341, 0.629], [-2.518, 2.67, 0.629], [-5.036, -3.561, 1.888], [-8.812, -2.67, 1.888], [-5.036, 0.0, 1.888], [-6.294, -2.67, 1.888], [-2.518, 0.0, 1.888], [-3.777, -2.67, 1.888], [0.0, 0.0, 1.888], [-3.777, 0.89, 1.888], [-10.071, -3.561, 1.888], [-1.259, 0.89, 1.888], [-7.553, -3.561, 1.888], [-11.33, -2.67, 1.888], [-3.777, -1.78, 3.147], [-7.553, -0.89, 3.147], [-3.777, 1.78, 3.147], [-5.036, -0.89, 3.147], [-1.259, 1.78, 3.147], [-2.518, -0.89, 3.147], [-8.812, -5.341, 3.147], [-2.518, 2.67, 3.147], [-8.812, -1.78, 3.147], [-10.071, -4.451, 3.147], [-6.294, -1.78, 3.147], [-7.553, -4.451, 3.147], [-3.778, 0.888, 4.397], [-2.513, -0.002, 4.402], [-8.811, -2.669, 4.397], [-10.07, -3.559, 4.4], [-11.329, -2.667, 4.404], [-7.553, -3.557, 4.399], [-6.293, -2.67, 4.4], [-1.253, 0.89, 4.403], [-6.293, 0.89, 4.404], [-5.037, -0.002, 4.402], [-5.033, -3.559, 4.405], [-10.065, -7.122, 4.404], [-8.816, -1.769, 5.65], [-2.521, -0.906, 5.658], [-5.036, -0.902, 5.663], [-8.808, -5.325, 5.66], [-7.557, -0.903, 5.657], [-7.553, -4.457, 5.658], [-11.332, -5.33, 5.66], [-3.782, -1.768, 5.66], [-6.296, -1.766, 5.66], [-10.072, -4.469, 5.663], [-2.515, 2.653, 5.658], [-3.776, 1.794, 5.66], [-10.071, -3.532, 6.855], [-8.815, -2.701, 6.839], [-11.327, -2.702, 6.853], [-2.518, 0.033, 6.846], [-6.294, 0.856, 6.85], [-5.039, -3.532, 6.854], [-7.555, -3.528, 6.855], [-5.035, 0.028, 6.862], [-10.068, -7.096, 6.851], [-3.777, 0.862, 6.857], [-6.297, -2.699, 6.856], [-1.254, 0.859, 6.854], [-2.511, -0.486, 8.096], [-8.817, -2.166, 8.083], [-10.076, -4.044, 8.12], [-5.037, -0.485, 8.121], [-8.803, -5.748, 8.109], [-7.559, -4.031, 8.115], [-2.517, 3.071, 8.112], [-3.771, 1.357, 8.114], [-1.263, 1.369, 8.117], [-3.78, -2.187, 8.117], [-6.309, -2.18, 8.116], [-7.554, -0.468, 8.12], [-10.136, -3.762, 10.689], [-3.804, -2.086, 10.704], [-6.406, -2.868, 10.864], [-2.659, 2.475, 10.878], [-2.45, -0.009, 11.041], [-8.68, -1.777, 11.073], [-9.409, -5.852, 11.744], [-5.532, -0.559, 11.798], [-0.993, -0.091, 13.366], [-7.284, -1.855, 13.386], [-3.584, -0.656, 13.604], [-9.907, -2.409, 13.54], [-6.059, 0.467, 14.219], [-9.842, -4.848, 14.182], [-6.25, -3.703, 14.668], [-2.468, 1.625, 14.654], [-4.235, 0.149, 16.163], [-7.986, -5.218, 16.107], [-6.899, -0.37, 16.66], [-10.639, -5.764, 16.597], [-6.923, -2.852, 17.092], [-3.105, 2.454, 17.088], [-9.496, -3.447, 17.608], [-3.201, -1.594, 17.709], [-5.199, -3.0, 19.1], [-11.384, -4.881, 19.051]]}, "structure_relaxed_in_r2scan": {"lattice_angstrom": [[-2.518, 3.561, 0.0], [-10.071, -7.121, 0.0], [2.94, 2.5, 35.087]], "species": ["Ga", "Ga", "Ga", "Ga", "Ga", "Ga", "Ga", "Ga", "Ga", "Ga", "F", "F", "F", "F", "F", "F", "F", "F", "F", "F", "F", "F", "C", "C", "C", "C", "C", "C", "C", "C", "C", "C", "C", "C", "C", "C", "C", "C", "C", "C", "C", "C", "C", "C", "C", "C", "C", "C", "C", "C", "C", "C", "C", "C", "C", "C", "C", "C", "C", "C", "C", "C", "C", "C", "C", "C", "C", "C", "C", "C", "C", "C", "C", "C", "C", "C", "C", "C", "C", "C", "C", "C", "C", "C", "C", "C", "C", "C", "C", "C", "C", "C", "C", "C", "C", "C", "C", "C", "C", "C", "C", "C", "C", "C", "C", "C", "C", "C", "C", "C", "C", "C", "C", "C", "C", "C", "C", "C", "C", "C", "C", "C", "C", "C", "C", "C", "C", "C", "C", "C", "C", "C", "C", "C", "C", "C", "C", "C", "C", "C", "C", "C", "C", "C", "C", "C", "C", "C", "C", "C", "C", "C", "C", "C", "C", "C", "C", "C", "C", "C", "C", "C", "C", "C", "C", "C", "C", "C", "C", "C", "C", "C", "C", "C", "C", "C", "C", "C", "F", "F", "F", "F", "F", "F", "F", "F", "F", "F", "F", "F", "Ga", "Ga", "Ga", "Ga", "Ga", "Ga", "Ga", "Ga", "Ga", "Ga", "Ga", "Ga", "Ga", "Ga", "Ga", "Ga", "Ga", "Ga", "Ga", "Ga", "Ga", "Ga", "Ga", "Ga", "Ga", "Ga"], "cartesian_positions_angstrom": [[-7.981, -2.899, -15.062], [-1.6, -1.185, -15.023], [-6.754, -0.614, -14.799], [-10.574, -5.98, -14.783], [-5.599, -2.574, -13.394], [-1.808, 2.734, -13.322], [-3.486, -1.306, -12.804], [-9.846, -2.99, -12.79], [-7.553, -4.075, -12.646], [-3.722, 1.166, -12.613], [-6.308, -2.192, -9.364], [-7.553, -0.481, -9.365], [-8.816, -2.185, -9.363], [-1.267, 1.363, -9.362], [-3.775, -2.194, -9.362], [-5.037, -0.469, -9.368], [-3.788, 1.372, -9.358], [-2.514, 3.082, -9.362], [-10.056, -4.046, -9.36], [-2.522, -0.484, -9.362], [-8.818, -5.758, -9.363], [-7.536, -4.046, -9.362], [-1.262, 0.859, -8.119], [-6.299, 0.866, -8.118], [-10.067, -3.534, -8.12], [-3.781, 0.863, -8.117], [-10.073, -7.096, -8.119], [-5.037, -3.534, -8.123], [-11.329, -2.704, -8.12], [-2.523, 0.026, -8.121], [-6.294, -2.696, -8.122], [-5.04, 0.031, -8.123], [-8.809, -2.698, -8.124], [-7.55, -3.533, -8.122], [-3.779, -1.765, -6.919], [-10.07, -4.466, -6.922], [-3.778, 1.791, -6.919], [-2.518, -0.903, -6.921], [-2.519, 2.656, -6.919], [-7.554, -0.901, -6.922], [-5.036, -0.897, -6.923], [-11.331, -5.331, -6.918], [-6.294, -1.765, -6.923], [-8.811, -5.332, -6.922], [-8.812, -1.768, -6.925], [-7.554, -4.464, -6.924], [-6.298, 0.893, -5.661], [-2.518, -0.001, -5.661], [-10.067, -3.56, -5.666], [-11.326, -2.671, -5.661], [-5.041, 0.003, -5.662], [-3.779, 0.886, -5.663], [-5.037, -3.558, -5.664], [-8.808, -2.67, -5.665], [-7.55, -3.56, -5.667], [-1.257, 0.884, -5.662], [-10.066, -7.122, -5.66], [-6.293, -2.667, -5.663], [-10.07, -4.45, -4.407], [-3.779, -1.778, -4.403], [-3.777, 1.778, -4.407], [-8.81, -5.338, -4.404], [-5.037, -0.889, -4.405], [-7.55, -4.449, -4.407], [-2.518, -0.892, -4.404], [-8.809, -1.78, -4.406], [-2.517, 2.667, -4.403], [-7.552, -0.888, -4.407], [-6.295, -1.779, -4.404], [-1.257, 1.779, -4.406], [-2.518, 0.0, -3.147], [-3.777, -2.67, -3.147], [0.0, 0.0, -3.147], [-3.777, 0.89, -3.147], [-10.071, -3.561, -3.147], [-1.259, 0.89, -3.147], [-7.553, -3.561, -3.147], [-8.812, -6.231, -3.147], [-5.036, -3.561, -3.147], [-8.812, -2.67, -3.147], [-5.036, 0.0, -3.147], [-6.294, -2.67, -3.147], [-1.259, 1.78, -1.888], [-2.518, -0.89, -1.888], [-8.812, -5.341, -1.888], [-2.518, 2.67, -1.888], [-8.812, -1.78, -1.888], [-10.071, -4.451, -1.888], [-6.294, -1.78, -1.888], [-7.553, -4.451, -1.888], [-3.777, -1.78, -1.888], [-7.553, -0.89, -1.888], [-3.777, 1.78, -1.888], [-5.036, -0.89, -1.888], [-10.071, -3.561, -0.629], [-1.259, 0.89, -0.629], [-7.553, -3.561, -0.629], [-8.812, -6.231, -0.629], [-5.036, -3.561, -0.629], [-8.812, -2.67, -0.629], [-5.036, 0.0, -0.629], [-6.294, -2.67, -0.629], [-2.518, 0.0, -0.629], [-3.777, -2.67, -0.629], [0.0, 0.0, -0.629], [-3.777, 0.89, -0.629], [-8.812, -1.78, 0.629], [-10.071, -4.451, 0.629], [-6.294, -1.78, 0.629], [-7.553, -4.451, 0.629], [-3.777, -1.78, 0.629], [-7.553, -0.89, 0.629], [-3.777, 1.78, 0.629], [-5.036, -0.89, 0.629], [-11.33, -5.341, 0.629], [-2.518, -0.89, 0.629], [-8.812, -5.341, 0.629], [-2.518, 2.67, 0.629], [-5.036, -3.561, 1.888], [-8.812, -2.67, 1.888], [-5.036, 0.0, 1.888], [-6.294, -2.67, 1.888], [-2.518, 0.0, 1.888], [-3.777, -2.67, 1.888], [0.0, 0.0, 1.888], [-3.777, 0.89, 1.888], [-10.071, -3.561, 1.888], [-1.259, 0.89, 1.888], [-7.553, -3.561, 1.888], [-11.33, -2.67, 1.888], [-3.777, -1.78, 3.147], [-7.553, -0.89, 3.147], [-3.777, 1.78, 3.147], [-5.036, -0.89, 3.147], [-1.259, 1.78, 3.147], [-2.518, -0.89, 3.147], [-8.812, -5.341, 3.147], [-2.518, 2.67, 3.147], [-8.812, -1.78, 3.147], [-10.071, -4.451, 3.147], [-6.294, -1.78, 3.147], [-7.553, -4.451, 3.147], [-3.774, 0.887, 4.403], [-2.514, -0.002, 4.407], [-8.814, -2.671, 4.405], [-10.072, -3.561, 4.406], [-11.329, -2.67, 4.406], [-7.555, -3.559, 4.405], [-6.295, -2.673, 4.403], [-1.256, 0.888, 4.405], [-6.294, 0.888, 4.405], [-5.034, 0.001, 4.406], [-5.035, -3.561, 4.407], [-10.068, -7.121, 4.406], [-8.812, -1.769, 5.664], [-2.519, -0.905, 5.665], [-5.037, -0.904, 5.663], [-8.813, -5.329, 5.666], [-7.552, -0.905, 5.665], [-7.554, -4.466, 5.661], [-11.331, -5.33, 5.664], [-3.779, -1.77, 5.664], [-6.294, -1.772, 5.663], [-10.072, -4.465, 5.663], [-2.518, 2.658, 5.664], [-3.776, 1.792, 5.661], [-10.073, -3.535, 6.862], [-8.814, -2.702, 6.859], [-11.33, -2.699, 6.864], [-2.517, 0.028, 6.861], [-6.295, 0.86, 6.862], [-5.036, -3.535, 6.865], [-7.555, -3.54, 6.864], [-5.036, 0.026, 6.862], [-10.071, -7.094, 6.863], [-3.777, 0.863, 6.861], [-6.298, -2.702, 6.862], [-1.257, 0.864, 6.866], [-2.507, -0.48, 8.103], [-8.824, -2.193, 8.101], [-10.079, -4.041, 8.106], [-5.039, -0.478, 8.106], [-8.805, -5.76, 8.109], [-7.556, -4.053, 8.105], [-2.522, 3.084, 8.108], [-3.774, 1.365, 8.106], [-1.252, 1.367, 8.112], [-3.78, -2.19, 8.105], [-6.303, -2.188, 8.103], [-7.544, -0.479, 8.109], [-10.224, -3.772, 11.411], [-3.947, -1.979, 11.438], [-6.481, -2.858, 11.555], [-2.692, 2.472, 11.514], [-2.464, 0.011, 11.572], [-8.779, -1.759, 11.632], [-9.442, -5.836, 12.441], [-5.662, -0.47, 12.483], [-1.006, -0.17, 13.956], [-7.3, -1.92, 13.991], [-3.624, -0.679, 14.27], [-9.916, -2.461, 14.26], [-6.114, 0.446, 14.931], [-9.88, -4.907, 14.876], [-6.239, -3.732, 15.34], [-2.441, 1.596, 15.314], [-4.19, 0.129, 16.812], [-7.974, -5.227, 16.788], [-6.866, -0.375, 17.411], [-10.618, -5.728, 17.375], [-6.861, -2.854, 17.779], [-3.033, 2.478, 17.762], [-9.449, -3.409, 18.315], [-3.131, -1.604, 18.351], [-5.069, -3.027, 19.872], [-11.288, -4.86, 19.866]]}}, {"contact_face": "(201)", "contact_strains_percent": [-0.2, -6.3], "area_angstrom2": 35.9, "formula": "C128F16Ga22", "electron_barrier_eV": 0.74, "hole_barrier_eV": 4.56, "interface_energy_J_per_m2": -3.9, "k_mesh": [6, 6, 1], "largest_force_eV_per_angstrom": 0.199, "relaxation_settled": false, "thickest_mixed_layer_angstrom": 0.0, "contact_atoms": 22, "contact_atoms_over_3.6_angstrom_from_the_semiconductors": 22, "structure_from_the_learned_potential": {"lattice_angstrom": [[5.035, 3.561, 0.0], [-5.035, 3.561, 0.0], [-0.547, 1.658, 36.355]], "species": ["Ga", "Ga", "Ga", "Ga", "Ga", "Ga", "Ga", "F", "F", "F", "F", "F", "F", "F", "F", "C", "C", "C", "C", "C", "C", "C", "C", "C", "C", "C", "C", "C", "C", "C", "C", "C", "C", "C", "C", "C", "C", "C", "C", "C", "C", "C", "C", "C", "C", "C", "C", "C", "C", "C", "C", "C", "C", "C", "C", "C", "C", "C", "C", "C", "C", "C", "C", "C", "C", "C", "C", "C", "C", "C", "C", "C", "C", "C", "C", "C", "C", "C", "C", "C", "C", "C", "C", "C", "C", "C", "C", "C", "C", "C", "C", "C", "C", "C", "C", "C", "C", "C", "C", "C", "C", "C", "C", "C", "C", "C", "C", "C", "C", "C", "C", "C", "C", "C", "C", "C", "C", "C", "C", "C", "C", "C", "C", "C", "C", "C", "C", "C", "C", "C", "C", "C", "C", "C", "C", "C", "C", "C", "C", "C", "C", "C", "C", "F", "F", "F", "F", "F", "F", "F", "F", "Ga", "Ga", "Ga", "Ga", "Ga", "Ga", "Ga", "Ga", "Ga", "Ga", "Ga", "Ga", "Ga", "Ga", "Ga"], "cartesian_positions_angstrom": [[0.396, 1.58, -15.725], [1.086, 4.003, -15.629], [3.51, 4.008, -14.323], [-0.268, 5.31, -13.802], [-2.891, 2.535, -13.498], [2.135, 1.572, -13.568], [-0.16, 2.714, -13.224], [0.01, 6.688, -10.651], [-2.506, 3.13, -10.641], [-1.25, 4.832, -10.615], [2.528, 3.125, -10.636], [1.276, 4.832, -10.621], [0.013, 3.129, -10.64], [-1.257, 1.27, -10.605], [1.268, 1.271, -10.604], [0.001, 6.208, -9.378], [2.519, 2.637, -9.372], [-2.51, 2.629, -9.37], [-1.254, 5.365, -9.36], [1.259, 5.363, -9.368], [-1.254, 1.792, -9.359], [0.004, 2.625, -9.369], [1.264, 1.8, -9.356], [2.523, 3.57, -8.173], [-2.514, 3.565, -8.169], [1.267, 4.431, -8.172], [-5.028, 3.574, -8.17], [-1.257, 4.427, -8.164], [3.782, 4.428, -8.164], [-3.77, 4.427, -8.165], [0.007, 3.567, -8.175], [1.263, 5.339, -6.918], [2.522, 2.661, -6.914], [-2.515, 2.66, -6.91], [-1.253, 5.338, -6.913], [0.004, 2.658, -6.916], [0.003, 6.224, -6.913], [1.264, 1.775, -6.917], [-1.256, 1.78, -6.912], [0.008, -0.004, -5.66], [0.008, 3.559, -5.664], [-1.252, 0.884, -5.661], [2.523, 3.558, -5.661], [1.266, 4.451, -5.66], [-1.253, 4.444, -5.661], [-2.514, 3.556, -5.658], [1.264, 0.884, -5.659], [0.001, 2.67, -4.404], [1.258, 5.338, -4.404], [-1.254, 5.338, -4.402], [-2.515, 2.665, -4.398], [0.005, 6.232, -4.4], [2.518, 2.67, -4.403], [-1.258, 1.776, -4.404], [1.259, 1.775, -4.404], [-2.518, 3.561, -3.147], [1.259, 4.451, -3.147], [0.0, 0.0, -3.147], [-1.259, 4.451, -3.147], [0.0, 3.561, -3.147], [-1.259, 0.89, -3.147], [2.518, 3.561, -3.147], [1.259, 0.89, -3.147], [-1.259, 5.341, -1.888], [-2.518, 2.67, -1.888], [1.259, 1.78, -1.888], [0.0, 6.231, -1.888], [1.259, 5.341, -1.888], [0.0, 2.67, -1.888], [-1.259, 1.78, -1.888], [2.518, 2.67, -1.888], [0.0, 0.0, -0.629], [-1.259, 4.451, -0.629], [2.518, 3.561, -0.629], [1.259, 0.89, -0.629], [-2.518, 3.561, -0.629], [1.259, 4.451, -0.629], [0.0, 3.561, -0.629], [-1.259, 0.89, -0.629], [1.259, 1.78, 0.629], [0.0, 6.231, 0.629], [-1.259, 1.78, 0.629], [2.518, 2.67, 0.629], [-1.259, 5.341, 0.629], [-2.518, 2.67, 0.629], [1.259, 5.341, 0.629], [0.0, 2.67, 0.629], [2.518, 3.561, 1.888], [1.259, 0.89, 1.888], [0.0, 3.561, 1.888], [-1.259, 0.89, 1.888], [0.0, 0.0, 1.888], [-1.259, 4.451, 1.888], [-2.518, 3.561, 1.888], [1.259, 4.451, 1.888], [-1.259, 1.78, 3.147], [2.518, 2.67, 3.147], [1.259, 5.341, 3.147], [0.0, 2.67, 3.147], [1.259, 1.78, 3.147], [0.0, 6.231, 3.147], [-1.259, 5.341, 3.147], [-2.518, 2.67, 3.147], [-3.775, 4.452, 4.399], [-1.258, 4.448, 4.401], [0.001, 0.001, 4.4], [2.519, 3.563, 4.402], [-0.0, 3.556, 4.4], [1.257, 4.451, 4.401], [3.779, 4.453, 4.4], [-2.517, 3.56, 4.402], [1.258, 1.783, 5.657], [-0.003, 6.231, 5.656], [-1.259, 5.341, 5.656], [-2.52, 2.668, 5.658], [-1.258, 1.784, 5.657], [2.518, 2.668, 5.654], [0.002, 2.671, 5.658], [1.256, 5.344, 5.658], [-2.52, 3.563, 6.915], [-0.001, 0.004, 6.911], [-3.776, 4.452, 6.912], [-1.258, 4.446, 6.911], [0.002, 3.561, 6.912], [-1.259, 0.889, 6.912], [2.52, 3.561, 6.909], [1.261, 4.449, 6.914], [-1.261, 1.8, 8.169], [1.257, 1.798, 8.171], [2.522, 2.65, 8.169], [-0.003, 6.215, 8.174], [-0.002, 2.659, 8.17], [-2.522, 2.657, 8.172], [-1.258, 5.344, 8.174], [1.256, 5.355, 8.177], [3.775, 4.425, 9.365], [0.003, 3.588, 9.367], [-3.772, 4.429, 9.372], [-2.517, 3.588, 9.37], [2.521, 3.586, 9.368], [-1.255, 4.419, 9.375], [0.002, 0.041, 9.362], [1.26, 4.423, 9.374], [-1.263, 1.381, 10.632], [-1.249, 4.926, 10.637], [1.261, 1.376, 10.637], [0.005, 3.074, 10.626], [-2.52, 3.086, 10.635], [1.259, 4.934, 10.634], [2.528, 3.078, 10.637], [0.006, 6.635, 10.62], [-0.48, 0.592, 12.919], [-0.305, 3.047, 13.45], [-1.016, 5.354, 13.78], [-2.41, 1.845, 14.539], [1.972, 2.984, 14.571], [0.68, 6.672, 15.423], [-0.046, 1.855, 15.919], [-1.315, 5.439, 16.507], [-2.12, 3.15, 16.872], [1.722, 3.248, 17.334], [0.848, 5.438, 18.022], [-0.2, 1.832, 18.514], [3.822, 3.218, 18.964], [-2.473, 3.257, 19.501], [2.041, 2.022, 20.242]]}, "structure_relaxed_in_r2scan": {"lattice_angstrom": [[5.035, 3.561, 0.0], [-5.035, 3.561, 0.0], [-0.585, 1.752, 37.782]], "species": ["Ga", "Ga", "Ga", "Ga", "Ga", "Ga", "Ga", "F", "F", "F", "F", "F", "F", "F", "F", "C", "C", "C", "C", "C", "C", "C", "C", "C", "C", "C", "C", "C", "C", "C", "C", "C", "C", "C", "C", "C", "C", "C", "C", "C", "C", "C", "C", "C", "C", "C", "C", "C", "C", "C", "C", "C", "C", "C", "C", "C", "C", "C", "C", "C", "C", "C", "C", "C", "C", "C", "C", "C", "C", "C", "C", "C", "C", "C", "C", "C", "C", "C", "C", "C", "C", "C", "C", "C", "C", "C", "C", "C", "C", "C", "C", "C", "C", "C", "C", "C", "C", "C", "C", "C", "C", "C", "C", "C", "C", "C", "C", "C", "C", "C", "C", "C", "C", "C", "C", "C", "C", "C", "C", "C", "C", "C", "C", "C", "C", "C", "C", "C", "C", "C", "C", "C", "C", "C", "C", "C", "C", "C", "C", "C", "C", "C", "C", "F", "F", "F", "F", "F", "F", "F", "F", "Ga", "Ga", "Ga", "Ga", "Ga", "Ga", "Ga", "Ga", "Ga", "Ga", "Ga", "Ga", "Ga", "Ga", "Ga"], "cartesian_positions_angstrom": [[0.432, 1.296, -16.327], [1.171, 3.799, -16.288], [3.46, 4.015, -14.937], [-0.247, 5.31, -14.591], [-2.978, 2.73, -14.136], [2.147, 1.75, -14.167], [-0.336, 2.782, -14.086], [0.001, 6.714, -10.621], [-2.518, 3.169, -10.611], [-1.25, 4.865, -10.624], [2.52, 3.166, -10.614], [1.256, 4.878, -10.636], [-0.001, 3.159, -10.612], [-1.252, 1.315, -10.625], [1.258, 1.311, -10.63], [-0.0, 6.207, -9.38], [2.52, 2.646, -9.376], [-2.517, 2.645, -9.375], [-1.257, 5.369, -9.379], [1.258, 5.372, -9.386], [-1.259, 1.807, -9.376], [0.001, 2.642, -9.373], [1.261, 1.809, -9.383], [2.517, 3.575, -8.178], [-2.516, 3.574, -8.176], [1.259, 4.442, -8.185], [-5.033, 3.572, -8.18], [-1.257, 4.438, -8.177], [3.778, 4.435, -8.177], [-3.775, 4.437, -8.183], [0.002, 3.574, -8.177], [1.257, 5.339, -6.922], [2.517, 2.671, -6.922], [-2.521, 2.67, -6.92], [-1.259, 5.345, -6.921], [-0.001, 2.668, -6.922], [0.001, 6.232, -6.922], [1.259, 1.78, -6.925], [-1.262, 1.783, -6.922], [0.001, -0.002, -5.663], [0.001, 3.56, -5.664], [-1.256, 0.889, -5.666], [2.518, 3.562, -5.665], [1.259, 4.452, -5.662], [-1.257, 4.451, -5.664], [-2.517, 3.562, -5.663], [1.258, 0.89, -5.665], [-0.001, 2.67, -4.406], [1.258, 5.342, -4.404], [-1.261, 5.342, -4.405], [-2.518, 2.671, -4.405], [-0.001, 6.231, -4.404], [2.516, 2.672, -4.406], [-1.26, 1.779, -4.407], [1.259, 1.78, -4.406], [-2.518, 3.561, -3.147], [1.259, 4.451, -3.147], [0.0, 0.0, -3.147], [-1.259, 4.451, -3.147], [0.0, 3.561, -3.147], [-1.259, 0.89, -3.147], [2.518, 3.561, -3.147], [1.259, 0.89, -3.147], [-1.259, 5.341, -1.888], [-2.518, 2.67, -1.888], [1.259, 1.78, -1.888], [0.0, 6.231, -1.888], [1.259, 5.341, -1.888], [0.0, 2.67, -1.888], [-1.259, 1.78, -1.888], [2.518, 2.67, -1.888], [0.0, 0.0, -0.629], [-1.259, 4.451, -0.629], [2.518, 3.561, -0.629], [1.259, 0.89, -0.629], [-2.518, 3.561, -0.629], [1.259, 4.451, -0.629], [0.0, 3.561, -0.629], [-1.259, 0.89, -0.629], [1.259, 1.78, 0.629], [0.0, 6.231, 0.629], [-1.259, 1.78, 0.629], [2.518, 2.67, 0.629], [-1.259, 5.341, 0.629], [-2.518, 2.67, 0.629], [1.259, 5.341, 0.629], [0.0, 2.67, 0.629], [2.518, 3.561, 1.888], [1.259, 0.89, 1.888], [0.0, 3.561, 1.888], [-1.259, 0.89, 1.888], [0.0, 0.0, 1.888], [-1.259, 4.451, 1.888], [-2.518, 3.561, 1.888], [1.259, 4.451, 1.888], [-1.259, 1.78, 3.147], [2.518, 2.67, 3.147], [1.259, 5.341, 3.147], [0.0, 2.67, 3.147], [1.259, 1.78, 3.147], [0.0, 6.231, 3.147], [-1.259, 5.341, 3.147], [-2.518, 2.67, 3.147], [-3.775, 4.449, 4.404], [-1.259, 4.452, 4.406], [-0.001, 0.001, 4.405], [2.516, 3.561, 4.406], [-0.002, 3.56, 4.405], [1.256, 4.45, 4.405], [3.775, 4.45, 4.405], [-2.516, 3.56, 4.406], [1.256, 1.777, 5.663], [-0.001, 6.23, 5.662], [-1.261, 5.341, 5.665], [-2.519, 2.672, 5.665], [-1.26, 1.781, 5.662], [2.515, 2.669, 5.662], [-0.0, 2.67, 5.662], [1.259, 5.341, 5.663], [-2.52, 3.563, 6.922], [-0.003, -0.002, 6.922], [-3.781, 4.449, 6.923], [-1.258, 4.448, 6.921], [0.002, 3.56, 6.919], [-1.258, 0.892, 6.921], [2.52, 3.561, 6.919], [1.261, 4.449, 6.92], [-1.261, 1.794, 8.181], [1.257, 1.795, 8.178], [2.516, 2.659, 8.178], [-0.002, 6.215, 8.18], [-0.002, 2.66, 8.178], [-2.52, 2.658, 8.178], [-1.262, 5.352, 8.179], [1.258, 5.352, 8.179], [3.779, 4.427, 9.383], [-0.0, 3.583, 9.38], [-3.778, 4.424, 9.377], [-2.52, 3.588, 9.378], [2.522, 3.588, 9.379], [-1.258, 4.42, 9.376], [-0.0, 0.026, 9.38], [1.259, 4.418, 9.374], [-1.265, 1.365, 10.63], [-1.26, 4.924, 10.62], [1.258, 1.362, 10.623], [0.004, 3.073, 10.623], [-2.528, 3.084, 10.622], [1.266, 4.927, 10.616], [2.526, 3.082, 10.623], [0.007, 6.642, 10.624], [-0.394, 0.598, 13.938], [-0.233, 3.081, 13.893], [-1.091, 5.286, 14.566], [-2.406, 2.154, 14.939], [1.974, 3.241, 15.081], [0.716, 6.714, 16.272], [-0.082, 1.98, 16.523], [-1.278, 5.393, 17.22], [-2.14, 3.062, 17.648], [1.781, 3.307, 17.803], [0.832, 5.406, 18.837], [0.118, 1.733, 19.244], [3.709, 3.245, 19.634], [-2.37, 3.266, 20.195], [2.169, 1.978, 21.182]]}}, {"contact_face": "(021)", "contact_strains_percent": [4.4, -2.4], "area_angstrom2": 53.8, "formula": "C168F24Ga39", "electron_barrier_eV": 0.69, "hole_barrier_eV": 4.61, "interface_energy_J_per_m2": -3.8, "k_mesh": [6, 2, 1], "largest_force_eV_per_angstrom": 0.153, "relaxation_settled": false, "thickest_mixed_layer_angstrom": 0.0, "contact_atoms": 39, "contact_atoms_over_3.6_angstrom_from_the_semiconductors": 39, "structure_from_the_learned_potential": {"lattice_angstrom": [[2.518, 3.561, 0.0], [-10.071, 7.121, 0.0], [-1.911, 0.911, 35.988]], "species": ["Ga", "Ga", "Ga", "Ga", "Ga", "Ga", "Ga", "Ga", "Ga", "Ga", "Ga", "Ga", "F", "F", "F", "F", "F", "F", "F", "F", "F", "F", "F", "F", "C", "C", "C", "C", "C", "C", "C", "C", "C", "C", "C", "C", "C", "C", "C", "C", "C", "C", "C", "C", "C", "C", "C", "C", "C", "C", "C", "C", "C", "C", "C", "C", "C", "C", "C", "C", "C", "C", "C", "C", "C", "C", "C", "C", "C", "C", "C", "C", "C", "C", "C", "C", "C", "C", "C", "C", "C", "C", "C", "C", "C", "C", "C", "C", "C", "C", "C", "C", "C", "C", "C", "C", "C", "C", "C", "C", "C", "C", "C", "C", "C", "C", "C", "C", "C", "C", "C", "C", "C", "C", "C", "C", "C", "C", "C", "C", "C", "C", "C", "C", "C", "C", "C", "C", "C", "C", "C", "C", "C", "C", "C", "C", "C", "C", "C", "C", "C", "C", "C", "C", "C", "C", "C", "C", "C", "C", "C", "C", "C", "C", "C", "C", "C", "C", "C", "C", "C", "C", "C", "C", "C", "C", "C", "C", "C", "C", "C", "C", "C", "C", "C", "C", "C", "C", "C", "C", "C", "C", "C", "C", "C", "C", "C", "C", "C", "C", "C", "C", "F", "F", "F", "F", "F", "F", "F", "F", "F", "F", "F", "F", "Ga", "Ga", "Ga", "Ga", "Ga", "Ga", "Ga", "Ga", "Ga", "Ga", "Ga", "Ga", "Ga", "Ga", "Ga", "Ga", "Ga", "Ga", "Ga", "Ga", "Ga", "Ga", "Ga", "Ga", "Ga", "Ga", "Ga"], "cartesian_positions_angstrom": [[-3.828, 7.14, -13.452], [-0.046, 1.81, -13.481], [-2.289, 3.364, -13.83], [-6.092, 8.738, -13.827], [-5.266, 5.481, -11.751], [1.053, 3.748, -11.796], [-3.107, 6.6, -10.683], [-3.124, 3.897, -11.478], [-6.966, 9.149, -11.45], [0.652, 1.298, -10.708], [-7.302, 6.656, -10.882], [-0.925, 4.998, -10.897], [-1.25, 4.847, -8.121], [-3.757, 4.873, -8.136], [-1.261, 1.3, -8.115], [-6.29, 8.411, -8.121], [-8.814, 8.4, -8.099], [-6.298, 4.848, -8.121], [-7.56, 6.701, -8.142], [-5.034, 6.704, -8.126], [-7.564, 10.266, -8.131], [-2.498, 6.73, -8.107], [-2.508, 3.151, -8.118], [0.017, 3.135, -8.124], [-3.775, 5.371, -6.869], [-1.254, 5.364, -6.856], [-6.299, 5.365, -6.868], [-5.04, 6.199, -6.868], [-6.297, 8.929, -6.865], [-2.514, 2.64, -6.863], [1.259, 1.812, -6.848], [-7.554, 9.769, -6.867], [-2.513, 6.195, -6.852], [-1.256, 1.807, -6.858], [-7.558, 6.2, -6.868], [0.001, 2.641, -6.858], [-1.256, 4.43, -5.662], [-3.776, 4.437, -5.667], [-5.034, 3.576, -5.665], [-6.296, 7.995, -5.667], [-3.781, 7.995, -5.667], [-5.038, 7.132, -5.671], [-8.807, 7.998, -5.661], [-7.554, 7.136, -5.671], [-2.519, 3.573, -5.666], [0.001, 3.576, -5.663], [0.005, 0.019, -5.666], [1.26, 4.434, -5.666], [-1.26, 5.347, -4.408], [-5.036, 6.23, -4.408], [-2.517, 2.665, -4.408], [-3.777, 5.346, -4.405], [1.263, 1.784, -4.404], [-2.519, 6.229, -4.405], [-7.55, 9.793, -4.406], [-6.294, 8.903, -4.407], [-1.258, 1.779, -4.406], [-6.296, 5.342, -4.406], [0.001, 2.667, -4.405], [-7.554, 6.23, -4.407], [-7.553, 7.121, -3.147], [-6.294, 8.011, -3.147], [-2.518, 7.121, -3.147], [-3.777, 4.451, -3.147], [-5.036, 7.121, -3.147], [-3.777, 8.011, -3.147], [-2.518, 3.561, -3.147], [-1.259, 4.451, -3.147], [-7.553, 10.682, -3.147], [-8.812, 8.011, -3.147], [0.0, 3.561, -3.147], [-1.259, 0.89, -3.147], [-6.294, 8.902, -1.888], [-7.553, 6.231, -1.888], [-3.777, 5.341, -1.888], [-2.518, 6.231, -1.888], [-6.294, 5.341, -1.888], [-5.036, 6.231, -1.888], [-1.259, 5.341, -1.888], [-2.518, 2.67, -1.888], [-8.812, 8.902, -1.888], [-7.553, 9.792, -1.888], [-1.259, 1.78, -1.888], [0.0, 2.67, -1.888], [-7.553, 7.121, -0.629], [-6.294, 8.011, -0.629], [-2.518, 7.121, -0.629], [-3.777, 4.451, -0.629], [-5.036, 7.121, -0.629], [-3.777, 8.011, -0.629], [-2.518, 3.561, -0.629], [-1.259, 4.451, -0.629], [-7.553, 10.682, -0.629], [-8.812, 8.011, -0.629], [0.0, 3.561, -0.629], [1.259, 4.451, -0.629], [-6.294, 8.902, 0.629], [-7.553, 6.231, 0.629], [-3.777, 5.341, 0.629], [-2.518, 6.231, 0.629], [-6.294, 5.341, 0.629], [-5.036, 6.231, 0.629], [-1.259, 5.341, 0.629], [-2.518, 2.67, 0.629], [-8.812, 8.902, 0.629], [-7.553, 9.792, 0.629], [-1.259, 1.78, 0.629], [0.0, 2.67, 0.629], [-7.553, 7.121, 1.888], [-6.294, 8.011, 1.888], [-2.518, 7.121, 1.888], [-3.777, 4.451, 1.888], [-5.036, 7.121, 1.888], [-3.777, 8.011, 1.888], [-2.518, 3.561, 1.888], [-1.259, 4.451, 1.888], [-7.553, 10.682, 1.888], [-8.812, 8.011, 1.888], [0.0, 3.561, 1.888], [1.259, 4.451, 1.888], [-6.294, 8.902, 3.147], [-7.553, 6.231, 3.147], [-3.777, 5.341, 3.147], [-2.518, 6.231, 3.147], [-6.294, 5.341, 3.147], [-5.036, 6.231, 3.147], [-1.259, 5.341, 3.147], [-2.518, 2.67, 3.147], [-8.812, 8.902, 3.147], [-7.553, 9.792, 3.147], [-1.259, 1.78, 3.147], [0.0, 2.67, 3.147], [-5.031, 3.563, 4.409], [0.003, 0.002, 4.404], [-1.26, 4.456, 4.406], [-3.773, 4.452, 4.408], [-6.296, 8.008, 4.403], [-0.006, 3.565, 4.406], [-2.514, 3.564, 4.408], [-1.258, 0.882, 4.404], [-8.808, 8.009, 4.406], [-6.292, 4.449, 4.405], [-5.034, 7.124, 4.41], [-7.551, 7.119, 4.402], [0.003, 2.674, 5.668], [-1.255, 5.343, 5.667], [-2.51, 2.667, 5.665], [-8.811, 8.898, 5.669], [-6.292, 8.905, 5.656], [-6.285, 5.341, 5.661], [-1.253, 1.779, 5.656], [-3.773, 5.342, 5.668], [-2.515, 6.23, 5.666], [-7.546, 6.228, 5.662], [-7.552, 9.79, 5.658], [-5.031, 6.231, 5.667], [-8.814, 8.012, 6.927], [-6.288, 4.452, 6.916], [-1.248, 4.451, 6.929], [-6.293, 8.018, 6.913], [-3.771, 4.449, 6.926], [-7.552, 7.126, 6.917], [0.012, 3.566, 6.926], [-5.034, 7.127, 6.92], [-10.07, 7.119, 6.915], [-2.511, 3.564, 6.918], [-1.252, 0.896, 6.916], [-5.032, 3.559, 6.921], [-7.548, 6.222, 8.174], [-1.246, 5.358, 8.188], [-5.031, 6.216, 8.171], [-6.288, 8.92, 8.175], [-6.289, 5.358, 8.178], [1.269, 1.801, 8.181], [-2.506, 6.223, 8.185], [-7.543, 9.786, 8.184], [-3.769, 5.363, 8.186], [0.011, 2.66, 8.179], [-1.248, 1.797, 8.179], [-2.504, 2.663, 8.182], [-5.035, 7.158, 9.346], [-5.024, 3.593, 9.377], [-7.547, 7.153, 9.36], [-3.773, 7.979, 9.373], [-1.241, 4.42, 9.379], [-6.291, 7.982, 9.364], [0.017, 3.589, 9.375], [1.276, 4.421, 9.375], [-8.805, 7.983, 9.37], [-3.762, 4.425, 9.382], [-2.503, 3.591, 9.386], [0.012, 0.03, 9.38], [-2.512, 6.637, 10.63], [-5.046, 6.594, 10.596], [-7.544, 6.613, 10.608], [-1.241, 4.928, 10.636], [0.008, 3.062, 10.63], [-6.292, 8.474, 10.635], [-6.295, 4.892, 10.662], [-7.54, 10.18, 10.625], [-1.234, 1.344, 10.639], [-8.792, 8.468, 10.643], [-2.474, 3.066, 10.637], [-3.765, 4.924, 10.644], [-5.157, 7.336, 12.868], [-3.182, 5.702, 13.538], [-7.496, 6.371, 13.624], [-0.799, 4.964, 13.679], [1.254, 3.553, 13.66], [-9.159, 8.253, 13.734], [-5.42, 4.698, 14.23], [-2.762, 3.484, 15.094], [-6.168, 8.253, 15.412], [-3.814, 6.738, 16.25], [-0.525, 0.835, 16.229], [-8.248, 7.116, 16.527], [-1.688, 5.446, 16.647], [-0.24, 3.319, 15.936], [-6.076, 5.686, 16.729], [-7.062, 8.904, 18.145], [-3.106, 3.703, 18.165], [-0.887, 2.069, 18.502], [-4.805, 7.322, 18.704], [-7.352, 6.413, 19.193], [-0.812, 4.705, 19.175], [1.365, 3.073, 19.548], [-4.94, 4.764, 19.554], [-0.22, 1.474, 21.144], [-3.99, 6.789, 21.204], [-1.731, 5.204, 21.499], [-8.029, 7.006, 21.582]]}, "structure_relaxed_in_r2scan": {"lattice_angstrom": [[2.518, 3.561, 0.0], [-10.071, 7.121, 0.0], [-1.784, 0.944, 37.46]], "species": ["Ga", "Ga", "Ga", "Ga", "Ga", "Ga", "Ga", "Ga", "Ga", "Ga", "Ga", "Ga", "F", "F", "F", "F", "F", "F", "F", "F", "F", "F", "F", "F", "C", "C", "C", "C", "C", "C", "C", "C", "C", "C", "C", "C", "C", "C", "C", "C", "C", "C", "C", "C", "C", "C", "C", "C", "C", "C", "C", "C", "C", "C", "C", "C", "C", "C", "C", "C", "C", "C", "C", "C", "C", "C", "C", "C", "C", "C", "C", "C", "C", "C", "C", "C", "C", "C", "C", "C", "C", "C", "C", "C", "C", "C", "C", "C", "C", "C", "C", "C", "C", "C", "C", "C", "C", "C", "C", "C", "C", "C", "C", "C", "C", "C", "C", "C", "C", "C", "C", "C", "C", "C", "C", "C", "C", "C", "C", "C", "C", "C", "C", "C", "C", "C", "C", "C", "C", "C", "C", "C", "C", "C", "C", "C", "C", "C", "C", "C", "C", "C", "C", "C", "C", "C", "C", "C", "C", "C", "C", "C", "C", "C", "C", "C", "C", "C", "C", "C", "C", "C", "C", "C", "C", "C", "C", "C", "C", "C", "C", "C", "C", "C", "C", "C", "C", "C", "C", "C", "C", "C", "C", "C", "C", "C", "C", "C", "C", "C", "C", "C", "F", "F", "F", "F", "F", "F", "F", "F", "F", "F", "F", "F", "Ga", "Ga", "Ga", "Ga", "Ga", "Ga", "Ga", "Ga", "Ga", "Ga", "Ga", "Ga", "Ga", "Ga", "Ga", "Ga", "Ga", "Ga", "Ga", "Ga", "Ga", "Ga", "Ga", "Ga", "Ga", "Ga", "Ga"], "cartesian_positions_angstrom": [[-3.777, 7.074, -14.335], [-0.035, 1.762, -14.308], [-2.279, 3.378, -14.729], [-6.079, 8.73, -14.728], [-5.269, 5.438, -12.719], [1.043, 3.704, -12.698], [-3.245, 6.679, -11.372], [-3.166, 3.896, -12.378], [-6.98, 9.19, -12.343], [0.538, 1.354, -11.376], [-7.297, 6.72, -11.974], [-0.983, 5.005, -11.962], [-1.261, 4.861, -8.106], [-3.77, 4.864, -8.106], [-1.258, 1.3, -8.103], [-6.299, 8.416, -8.105], [-8.815, 8.419, -8.1], [-6.293, 4.858, -8.108], [-7.552, 6.704, -8.113], [-5.036, 6.706, -8.109], [-7.555, 10.267, -8.11], [-2.517, 6.708, -8.105], [-2.519, 3.153, -8.103], [-0.0, 3.146, -8.107], [-3.776, 5.367, -6.862], [-1.258, 5.368, -6.863], [-6.295, 5.367, -6.866], [-5.036, 6.202, -6.865], [-6.295, 8.927, -6.864], [-2.517, 2.645, -6.861], [1.259, 1.809, -6.859], [-7.553, 9.765, -6.865], [-2.517, 6.202, -6.862], [-1.259, 1.808, -6.861], [-7.554, 6.203, -6.866], [-0.0, 2.644, -6.862], [-1.258, 4.438, -5.662], [-3.778, 4.439, -5.662], [-5.036, 3.573, -5.664], [-6.295, 7.998, -5.664], [-3.778, 7.998, -5.665], [-5.036, 7.132, -5.665], [-8.811, 7.999, -5.662], [-7.553, 7.133, -5.665], [-2.518, 3.575, -5.662], [0.0, 3.573, -5.662], [0.001, 0.013, -5.664], [1.259, 4.438, -5.663], [-1.26, 5.343, -4.405], [-5.037, 6.231, -4.406], [-2.517, 2.669, -4.405], [-3.778, 5.342, -4.405], [1.26, 1.781, -4.405], [-2.519, 6.231, -4.406], [-7.552, 9.791, -4.406], [-6.294, 8.901, -4.406], [-1.259, 1.78, -4.405], [-6.295, 5.341, -4.406], [0.0, 2.669, -4.405], [-7.553, 6.23, -4.406], [-7.553, 7.121, -3.147], [-6.294, 8.011, -3.147], [-2.518, 7.121, -3.147], [-3.777, 4.451, -3.147], [-5.036, 7.121, -3.147], [-3.777, 8.011, -3.147], [-2.518, 3.561, -3.147], [-1.259, 4.451, -3.147], [-7.553, 10.682, -3.147], [-8.812, 8.011, -3.147], [0.0, 3.561, -3.147], [-1.259, 0.89, -3.147], [-6.294, 8.902, -1.888], [-7.553, 6.231, -1.888], [-3.777, 5.341, -1.888], [-2.518, 6.231, -1.888], [-6.294, 5.341, -1.888], [-5.036, 6.231, -1.888], [-1.259, 5.341, -1.888], [-2.518, 2.67, -1.888], [-8.812, 8.902, -1.888], [-7.553, 9.792, -1.888], [-1.259, 1.78, -1.888], [0.0, 2.67, -1.888], [-7.553, 7.121, -0.629], [-6.294, 8.011, -0.629], [-2.518, 7.121, -0.629], [-3.777, 4.451, -0.629], [-5.036, 7.121, -0.629], [-3.777, 8.011, -0.629], [-2.518, 3.561, -0.629], [-1.259, 4.451, -0.629], [-7.553, 10.682, -0.629], [-8.812, 8.011, -0.629], [0.0, 3.561, -0.629], [1.259, 4.451, -0.629], [-6.294, 8.902, 0.629], [-7.553, 6.231, 0.629], [-3.777, 5.341, 0.629], [-2.518, 6.231, 0.629], [-6.294, 5.341, 0.629], [-5.036, 6.231, 0.629], [-1.259, 5.341, 0.629], [-2.518, 2.67, 0.629], [-8.812, 8.902, 0.629], [-7.553, 9.792, 0.629], [-1.259, 1.78, 0.629], [0.0, 2.67, 0.629], [-7.553, 7.121, 1.888], [-6.294, 8.011, 1.888], [-2.518, 7.121, 1.888], [-3.777, 4.451, 1.888], [-5.036, 7.121, 1.888], [-3.777, 8.011, 1.888], [-2.518, 3.561, 1.888], [-1.259, 4.451, 1.888], [-7.553, 10.682, 1.888], [-8.812, 8.011, 1.888], [0.0, 3.561, 1.888], [1.259, 4.451, 1.888], [-6.294, 8.902, 3.147], [-7.553, 6.231, 3.147], [-3.777, 5.341, 3.147], [-2.518, 6.231, 3.147], [-6.294, 5.341, 3.147], [-5.036, 6.231, 3.147], [-1.259, 5.341, 3.147], [-2.518, 2.67, 3.147], [-8.812, 8.902, 3.147], [-7.553, 9.792, 3.147], [-1.259, 1.78, 3.147], [0.0, 2.67, 3.147], [-5.035, 3.56, 4.406], [-0.0, -0.001, 4.406], [-1.259, 4.451, 4.406], [-3.777, 4.451, 4.406], [-6.294, 8.01, 4.406], [0.0, 3.561, 4.405], [-2.518, 3.561, 4.405], [-1.259, 0.89, 4.406], [-8.812, 8.011, 4.406], [-6.294, 4.451, 4.406], [-5.035, 7.12, 4.407], [-7.554, 7.12, 4.406], [0.0, 2.671, 5.664], [-1.258, 5.341, 5.665], [-2.517, 2.671, 5.664], [-8.812, 8.901, 5.664], [-6.295, 8.901, 5.665], [-6.295, 5.34, 5.666], [-1.258, 1.78, 5.665], [-3.776, 5.341, 5.665], [-2.517, 6.231, 5.665], [-7.554, 6.231, 5.665], [-7.553, 9.792, 5.666], [-5.036, 6.23, 5.667], [-8.812, 8.011, 6.924], [-6.295, 4.449, 6.925], [-1.257, 4.45, 6.924], [-6.295, 8.01, 6.925], [-3.776, 4.45, 6.923], [-7.554, 7.12, 6.924], [0.001, 3.561, 6.923], [-5.037, 7.121, 6.926], [-10.071, 7.121, 6.924], [-2.516, 3.562, 6.922], [-1.258, 0.89, 6.923], [-5.035, 3.561, 6.923], [-7.553, 6.218, 8.181], [-1.256, 5.354, 8.183], [-5.034, 6.217, 8.184], [-6.294, 8.914, 8.184], [-6.294, 5.353, 8.185], [1.259, 1.793, 8.184], [-2.516, 6.218, 8.18], [-7.553, 9.779, 8.181], [-3.774, 5.353, 8.182], [0.002, 2.66, 8.181], [-1.256, 1.794, 8.181], [-2.515, 2.658, 8.18], [-5.035, 7.146, 9.385], [-5.033, 3.588, 9.377], [-7.553, 7.146, 9.378], [-3.776, 7.982, 9.385], [-1.254, 4.423, 9.383], [-6.294, 7.982, 9.387], [0.004, 3.588, 9.379], [1.261, 4.426, 9.382], [-8.811, 7.984, 9.385], [-3.773, 4.422, 9.38], [-2.514, 3.587, 9.378], [0.001, 0.027, 9.377], [-2.513, 6.638, 10.618], [-5.034, 6.631, 10.624], [-7.558, 6.622, 10.613], [-1.251, 4.916, 10.633], [0.004, 3.074, 10.618], [-6.298, 8.475, 10.637], [-6.286, 4.916, 10.634], [-7.552, 10.19, 10.614], [-1.264, 1.359, 10.632], [-8.811, 8.477, 10.636], [-2.513, 3.07, 10.616], [-3.775, 4.921, 10.628], [-5.386, 7.236, 14.502], [-3.287, 5.48, 13.816], [-7.69, 6.214, 14.135], [-0.867, 4.952, 14.287], [1.222, 3.615, 13.971], [-9.211, 8.306, 14.156], [-5.413, 4.388, 14.454], [-2.742, 3.471, 15.636], [-7.093, 8.946, 15.796], [-3.734, 6.84, 16.775], [-0.48, 0.85, 16.729], [-8.162, 7.105, 17.258], [-1.716, 5.423, 17.189], [-0.187, 3.328, 16.518], [-6.018, 5.802, 16.858], [-7.02, 8.959, 18.755], [-3.044, 3.656, 18.682], [-0.791, 1.997, 19.111], [-4.708, 7.36, 19.19], [-7.181, 6.407, 19.789], [-0.792, 4.719, 19.713], [1.382, 3.101, 20.137], [-4.822, 4.811, 20.09], [-0.072, 1.48, 21.803], [-3.81, 6.81, 21.74], [-1.556, 5.19, 22.083], [-7.865, 6.999, 22.147]]}}], "notes_on_the_results": {"notes": ["the relaxation of cells 2, 3 and 4 stopped before it had settled, so those values aren't a fully relaxed interface's"]}, "run_times": ["structure search with the learned potential PET-MAD, 5 runs (166 to 238 atoms): 1,060 to 1,991 s each on 16 vCPUs (AMD EPYC, Intel Xeon).", "r²SCAN relaxation in our DFT code, 4 runs (166 to 231 atoms): 300 to 1,777 s each on 16 vCPUs (AMD EPYC, Intel Xeon).", "r²SCAN single point in our DFT code, 4 runs (166 to 231 atoms): 493 to 952 s each on 16 vCPUs (AMD EPYC, Intel Xeon)."]}